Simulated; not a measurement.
{"material": "amorphous Si₅₈Al₃₆B₆ oxide", "family": "silicate glasses and oxynitrides", "design": {"base": "Si", "second": "Al", "second_percent": 36, "third": "B", "third_percent": 6, "fourth": null, "fourth_percent": 0, "nitrogen": 0}, "nominal_atomic_percent": {"Al": 12.9, "B": 2.15, "O": 64.16, "Si": 20.79}, "method": "One cell of this glass, which learned potentials quenched from the melt and DFT then relaxed. One cell's values scatter about the glass's. Springs kept the hot anions from pairing. So fast a quench leaves more disorder than a real glass has, and the composition may really crystallise or unmix. VASP then calculated the cells in r²SCAN+rVV10 at one k-point, without spin. A cell counts as relaxed if no force is over 0.15 eV/Å. A learned potential proposes how the ions follow a strain or a field, and directions in which it slides are pinned. That can leave one cell's modulus a fifth too high. The moduli are Voigt's averages, an upper bound. Neighbours are counted within 1.32 times the cation's usual distance to its three nearest anions, and their means are over the cations. The mean bond length averages each kind of bond's median. The formation energy is from the elements' crystals and molecules, whose runs had their own cutoff and k-meshes, with no correction. The electrons' responses are plain r²SCAN's. The spectrum is of independent electrons on a finer mesh, with the empty bands raised by HSE06's shift. Tauc's line is fitted where α is 30,000 to 200,000 per cm, and no gap is given where it ends well below the cells' lowest transitions. The index is at 633 nm, from ε∞ in a finite field, with that spectrum's dispersion.", "check_against_measurements": {"summary": "Against measurements on dense films and bulk glasses of oxides and oxynitrides, this method's mean error, and its root-mean-square error in a change, were: density 1% low and 5% (45 cases); Young's modulus 18% low and 21% (29 cases); index 1% high and 3% (34 cases); dielectric constant κ 3% low and 37% (76 cases); Tauc gap 13% low and 23% (31 cases, and 1 with no value). Over amorphous materials of all sorts, they were 1% high and 2% for 50 bond lengths, and 1% high and 13% for 53 coordination numbers. No formation energy or thermal conductivity was compared.", "properties": {"density": {"bar": "met", "least_change_taken_as_resolved": "12%"}, "Young's modulus": {"bar": "missed, with an error in a change of 21% (23% among films), against a bar of 11% and 64% for predicting no change", "least_change_taken_as_resolved": "26%"}, "refractive index": {"bar": "missed, with an error in a change of 4.1% among films, against a bar of 3.5% and 19% for predicting no change", "least_change_taken_as_resolved": "7%"}, "dielectric constant κ": {"bar": "missed, with an error in a change of 37% (45% among films), against a bar of 15% and 90% for predicting no change", "least_change_taken_as_resolved": "57%"}, "Tauc gap": {"bar": "missed, with an error in a change of 23%, against a bar of 9% and 39% for predicting no change", "least_change_taken_as_resolved": "26%"}, "mean bond length": {"bar": "missed, with an error in a change of 2.7% among films, against a bar of 2% and 22% for predicting no change", "least_change_taken_as_resolved": "4%"}, "mean coordination number": {"bar": "missed, with an error in a change of 13% (15% among films), against a bar of 10% and 69% for predicting no change", "least_change_taken_as_resolved": "17%"}}}, "atoms_in_the_cell": {"Al": 14, "B": 2, "O": 66, "Si": 21}, "density_g_per_cm3": 2.323, "youngs_modulus_gpa": 72.118, "mean_coordination": 4.027, "mean_bond_length_angstrom": 1.67, "formation_energy_ev_per_atom": -2.999, "static_dielectric_constant": 4.448, "refractive_index": 1.499, "tauc_gap_ev": 6.517, "bulk_modulus_gpa": 48.195, "shear_modulus_gpa": 28.833, "electronic_dielectric_constant": 2.22, "hse06_gap_between_levels_at_gamma_ev": 6.067, "failures": [], "structure_from_the_learned_potential": {"cubic_cell_side_angstrom": 11.448, "positions_angstrom": {"Al": [[0.464, 6.958, 5.961], [1.465, 9.413, 6.453], [5.511, 0.057, 2.77], [8.178, 2.75, 7.569], [4.749, 2.11, 1.228], [7.862, 0.742, 5.043], [3.932, 7.444, 10.639], [9.626, 9.269, 6.142], [5.548, 10.4, 11.278], [11.173, 6.062, 8.98], [4.13, 6.22, 1.999], [1.225, 4.293, 7.527], [1.535, 1.89, 2.449], [3.337, 3.465, 6.358]], "B": [[2.987, 3.747, 2.579], [5.136, 8.325, 6.703]], "O": [[7.947, 3.943, 6.352], [3.892, 4.677, 2.704], [9.717, 5.369, 9.573], [4.254, 10.622, 3.489], [4.558, 7.083, 6.672], [8.852, 7.746, 5.916], [5.651, 7.039, 2.062], [10.904, 3.49, 4.098], [7.097, 11.103, 3.412], [2.685, 7.096, 2.359], [4.88, 3.503, 7.15], [6.198, 1.31, 5.231], [0.456, 7.383, 9.784], [1.974, 0.599, 3.425], [9.519, 9.868, 11.007], [0.262, 1.79, 1.368], [8.921, 10.442, 4.893], [0.446, 8.178, 0.969], [0.447, 4.289, 9.119], [8.316, 1.037, 6.841], [5.403, 3.482, 0.434], [2.343, 2.651, 7.68], [0.623, 5.945, 4.539], [6.326, 8.527, 6.108], [3.812, 2.691, 4.863], [9.437, 2.978, 1.932], [7.123, 10.391, 0.492], [2.006, 7.672, 6.746], [6.494, 10.904, 7.711], [1.463, 3.802, 5.783], [10.885, 0.227, 9.497], [5.372, 8.368, 11.277], [4.999, 0.301, 0.972], [3.393, 7.198, 9.045], [2.089, 9.678, 2.396], [4.471, 9.334, 7.368], [8.543, 4.498, 3.852], [2.566, 8.248, 0.007], [9.066, 9.796, 2.197], [9.098, 10.063, 7.57], [3.901, 0.417, 7.674], [7.919, 7.963, 0.703], [8.88, 1.835, 4.216], [9.491, 0.918, 0.237], [10.439, 3.233, 11.012], [1.704, 3.684, 3.167], [6.612, 5.901, 11.348], [5.369, 1.843, 2.89], [6.851, 2.686, 8.689], [1.142, 10.424, 7.793], [2.787, 5.214, 7.326], [0.1, 5.853, 7.264], [6.096, 3.86, 4.409], [6.931, 6.139, 5.103], [2.223, 9.98, 5.051], [7.494, 8.445, 3.813], [11.31, 8.665, 5.98], [9.676, 2.904, 8.442], [4.103, 5.883, 0.137], [5.249, 4.663, 9.503], [8.29, 0.222, 9.448], [3.073, 2.617, 1.735], [4.279, 2.268, 9.448], [2.012, 0.78, 9.523], [4.853, 10.551, 9.732], [1.016, 9.926, 10.383]], "Si": [[2.654, 10.607, 3.652], [10.295, 3.85, 9.553], [8.442, 9.504, 0.719], [7.399, 4.596, 5.008], [9.401, 3.17, 3.536], [6.452, 7.313, 0.693], [10.28, 2.22, 0.794], [8.165, 9.878, 3.531], [9.571, 11.401, 10.397], [0.936, 8.421, 10.865], [4.953, 10.704, 8.128], [1.941, 8.294, 1.656], [5.361, 2.444, 4.478], [3.113, 1.521, 8.596], [7.406, 7.646, 5.247], [5.371, 3.26, 8.648], [0.756, 4.35, 4.427], [0.908, 11.065, 9.234], [8.065, 11.234, 7.906], [3.205, 6.781, 7.506], [5.39, 4.861, 11.081]]}}, "structure_relaxed_by_dft": {"cubic_cell_side_angstrom": 11.349, "positions_angstrom": {"Al": [[0.457, 6.905, 5.883], [1.476, 9.335, 6.435], [5.481, 0.009, 2.699], [8.131, 2.731, 7.503], [4.725, 2.064, 1.177], [7.759, 0.716, 5.001], [3.905, 7.388, 10.564], [9.551, 9.185, 6.117], [5.502, 10.269, 11.164], [11.031, 6.042, 8.882], [4.116, 6.168, 2.027], [1.205, 4.257, 7.472], [1.541, 1.862, 2.415], [3.291, 3.439, 6.291]], "B": [[2.983, 3.707, 2.542], [5.073, 8.278, 6.563]], "O": [[7.882, 3.939, 6.311], [3.9, 4.617, 2.705], [9.592, 5.324, 9.491], [4.247, 10.437, 3.409], [4.539, 7.014, 6.573], [8.763, 7.666, 5.895], [5.633, 6.991, 2.091], [10.795, 3.434, 4.068], [7.06, 10.999, 3.379], [2.652, 7.006, 2.377], [4.84, 3.443, 7.075], [6.089, 1.238, 5.211], [0.421, 7.377, 9.653], [2.014, 0.604, 3.414], [9.457, 9.766, 10.87], [0.233, 1.726, 1.384], [8.866, 10.36, 4.873], [0.397, 8.048, 0.976], [0.459, 4.309, 9.074], [8.244, 1.03, 6.78], [5.409, 3.441, 0.424], [2.294, 2.647, 7.634], [0.61, 5.908, 4.454], [6.247, 8.524, 5.947], [3.749, 2.666, 4.794], [9.319, 2.99, 1.9], [7.07, 10.274, 0.515], [1.988, 7.594, 6.688], [6.415, 10.797, 7.612], [1.443, 3.778, 5.725], [10.769, 0.28, 9.412], [5.35, 8.297, 11.201], [4.945, 0.272, 0.92], [3.391, 7.152, 8.967], [1.998, 9.578, 2.41], [4.373, 9.269, 7.224], [8.477, 4.532, 3.819], [2.529, 8.171, 0.027], [9.081, 9.755, 2.167], [9.013, 9.958, 7.549], [3.84, 0.439, 7.598], [7.919, 7.871, 0.734], [8.721, 1.855, 4.172], [9.35, 0.902, 0.263], [10.372, 3.182, 10.914], [1.687, 3.651, 3.11], [6.596, 5.85, 11.259], [5.32, 1.787, 2.844], [6.823, 2.672, 8.645], [1.147, 10.322, 7.787], [2.775, 5.158, 7.257], [0.068, 5.798, 7.175], [6.059, 3.785, 4.351], [6.806, 6.099, 5.058], [2.243, 9.9, 5.046], [7.519, 8.345, 3.721], [11.224, 8.606, 5.926], [9.653, 2.879, 8.328], [4.084, 5.837, 0.161], [5.204, 4.659, 9.404], [8.16, 0.234, 9.384], [3.057, 2.586, 1.675], [4.255, 2.261, 9.398], [1.999, 0.801, 9.507], [4.787, 10.397, 9.622], [0.982, 9.892, 10.391]], "Si": [[2.651, 10.493, 3.629], [10.217, 3.821, 9.473], [8.416, 9.416, 0.717], [7.318, 4.573, 4.964], [9.287, 3.173, 3.5], [6.44, 7.249, 0.723], [10.169, 2.19, 0.801], [8.157, 9.801, 3.487], [9.462, 11.317, 10.305], [0.896, 8.361, 10.788], [4.873, 10.604, 8.025], [1.888, 8.19, 1.671], [5.295, 2.384, 4.429], [3.077, 1.531, 8.549], [7.339, 7.588, 5.167], [5.341, 3.243, 8.575], [0.742, 4.309, 4.364], [0.892, 10.995, 9.207], [7.972, 11.135, 7.843], [3.2, 6.719, 7.436], [5.367, 4.824, 10.987]]}}, "run_times": ["melt and quench on the learned potential PET-MAD-S 1.6 (with VASP's single points, to correct its pressure), 5 runs (98 to 103 atoms): 2,875 to 6,053 s each on 4 vCPUs (AMD EPYC, Intel Xeon).", "r²SCAN+rVV10 relaxation in VASP, 6 runs (98 to 103 atoms): 141 to 399 s each on 16 vCPUs (AMD EPYC, Intel Xeon).", "r²SCAN response to a field in VASP, 4 runs (98 to 103 atoms): 783 to 1,101 s each on 16 vCPUs (AMD EPYC, Intel Xeon).", "r²SCAN+rVV10 force constants in VASP, 4 runs (98 to 103 atoms): 411 to 746 s each on 16 vCPUs (AMD EPYC, Intel Xeon).", "r²SCAN+rVV10 elastic constants in VASP, with no result: 600 s on 16 vCPUs (Intel Xeon).", "HSE06 levels in VASP, 4 runs (98 to 103 atoms): 91 to 168 s each on 16 vCPUs (AMD EPYC, Intel Xeon).", "r²SCAN optical spectrum in VASP, 4 runs (98 to 103 atoms): 419 to 821 s each on 16 vCPUs (AMD EPYC, Intel Xeon).", "r²SCAN response to a field in VASP (again, by damped steps, as the Born charges had missed their sum rule) (103 atoms): 1,517 s on 16 vCPUs (AMD EPYC).", "r²SCAN+rVV10 elastic constants in VASP, 5 runs (98 to 103 atoms): 544 to 1,048 s each on 16 vCPUs (AMD EPYC).", "melt and quench on the learned potential PET-MAD-S 1.6 (103 atoms): 10,898 s on 4 vCPUs (AMD EPYC)."]}